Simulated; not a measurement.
{"formula": "KSrOsO4", "space_group": "I4mm", "property": "refractive index and optical absorption", "method": {"name": "r²SCAN by independent particles, moved to HSE06's gap, without excitons, local fields, phonons or spin–orbit coupling", "program": "dft", "known_error": "We have no test on magnets, and in our tests on 54 other crystals with direct gaps over 1.2 eV, it missed the refractive index measured below the gap by 3% on average."}, "notes": ["Spin–orbit coupling, which is left out, may change the gap and this spectrum.", "The onsets share the error of HSE06's gap. In our one test on a magnet of a 4d or 5d metal HSE06's gap was about 2 eV wider than the measured one, and in 44 magnetic insulators of 3d metals it missed by 0.7 eV on average.", "The remaining notes are on the crystal's structure and ground state.", "The magnetic orders were compared without spin–orbit coupling, which is strong on Os, and can change which is lowest.", "r²SCAN can choose the wrong magnetic order, or give one to a crystal that really has none."], "caution": "Some of these results are doubtful; see the notes after them.", "structure": {"cell": {"a": 3.881, "c": 12.917}, "sites": [["K", "2a", 0, 0, 0], ["Sr", "2a", 0, 0, 0.3027], ["Os", "2a", 0, 0, 0.6465], ["O", "2a", 0, 0, 0.497], ["O", "2a", 0, 0, 0.8019], ["O", "4b", 0, 0.5, 0.1551]], "relaxed_in": "r²SCAN", "starting_structure": "a calculated one from the Alexandria database"}, "values": {"refractive_index_at_long_wavelengths": 2.41, "electronic_permittivity": 5.8, "refractive_index_at_589_nm": 2.77, "refractive_index_at_589_nm_by_polarisation": {"across c": 2.98, "along c": 2.29}, "birefringence_at_long_wavelengths": 0.321, "birefringence_at_589_nm": 0.691, "abbe_number": null, "onset_of_direct_absorption_at_1_per_μm_eV": 2.65, "onset_above_band_gap_eV": 0.54, "onset_of_direct_absorption_at_10_per_μm_eV": 2.75, "direct_absorption_at_589_nm_per_μm": 0, "efficiency_of_an_ideal_solar_cell_0.5_μm_thick_by_direct_absorption_percent": 8.4}, "ground_state": {"method": "r²SCAN", "program": "dft", "energy_above_hull_meV_per_atom": 12, "magnetic_order": "antiferromagnetic"}, "notes_on_the_results": {"notes": ["Every transition is moved up by 1.35 eV, which makes the least direct gap 2.28 eV, as in HSE06. The band gap in HSE06 is 2.11 eV, and without phonons nothing is absorbed between the two.", "The transition across r²SCAN's least direct gap is forbidden or nearly so: its Kane energy 2|p|²/m is under 0.01 eV. The first transition at that point whose mean Kane energy is 1 eV or more lies 0.58 eV higher.", "Direct absorption that is under 1 per μm, but can still matter in a thick piece, begins at the least direct gap of 2.28 eV.", "Some polarisation reaches 1 per μm at 2.60 eV, and at 2.79 eV all of them do, a spread of 0.19 eV. By axis, it is first reached at 2.62 eV across c and 2.79 eV along c.", "Up to 9 eV, the mean ε₂, smoothed by 0.1 eV, has peaks of 18 at 2.9 eV, 6.8 at 4.9 eV and 2.2 at 6.2 eV.", "The mean index rises by 0.6813 from 656 to 486 nm, for an Abbe number of 2.6, which doesn't count, since the crystal absorbs at or near those wavelengths.", "Sunlight (AM1.5G) offers 12.3 mA/cm² above the band gap of 2.11 eV, of which a film 500 nm thick on a mirror, with no reflection at its front, absorbs 5.1 by direct transitions. With only the radiative loss of a perfect absorber with that gap, a film's efficiency would be 8.4%. That is as uncertain as the absorption near the edge.", "The shift exceeds the gap that it corrects, so the strength of the absorption near the edge is uncertain. Where that absorption is strong, the index is uncertain too, even at long wavelengths. In a magnet one shift for all transitions is crude, and those within an ion's own shell, which colour many such crystals, are missing. If p, d or f levels of Os form a band edge, spin–orbit coupling mixes them, which can brighten a weak or forbidden transition, though not one that parity forbids, and can shrink the spread between polarisations.", "The order of its spins splits polarisations that the given structure makes alike, so the spread of the onsets is unsure, and the birefringence may owe something to that order.", "The remaining notes are on the crystal's structure and ground state.", "Without a U, the gap in r²SCAN of a compound with moments on an open d shell can be several times too narrow."]}, "run_times": {"this_property": ["HSE06 single point with band energies (14 atoms, 36 k-points, bands at 5 k-points, spin-polarised): 35 s on 16 vCPUs (Intel Xeon).", "r²SCAN single point with independent-particle optics (14 atoms, 200 k-points, 100-point k-mesh for the optics, 122 bands, k·p interpolation between the k-points, spin-polarised): 50 s on 16 vCPUs (Intel Xeon).", "r²SCAN single point with independent-particle optics (14 atoms, 200 k-points, 1 k-point for the optics, 39 empty bands, spin-polarised): 40 s on 16 vCPUs (Intel Xeon).", "Together these used 33 vCPU-minutes."]}}